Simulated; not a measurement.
{"formula": "Hg2CdGeF6", "space_group": "C2/m", "property": "orbital make-up of the electronic states", "method": {"name": "r²SCAN+rVV10, with Löwdin's projections of the states", "program": "our DFT code", "known_error": "In our tests on 61 crystals, our DFT code and VASP agreed within 0.05 eV on a centre and 1 point on a share nine times in ten, but another choice of orbitals often changes a share by 10 to 60% of itself, and typically moves a centre by 0.1 eV, or by 0.3 for an early metal's d and 0.7 for a metal's p."}, "notes": ["Our DFT code projects the states on free atoms' orbitals, made orthogonal by Löwdin's method, and our own script averages over energy, so counts and shares are approximate.", "A shell's centre is the mean energy of the middle 80% of its filled states, over all its element's atoms, and its marks are the means around their 10% and 90% points. Its count includes its share of the bonds, so a formally empty shell has one too.", "What a shell has below the lowest energy that is counted, as in the 2s bands of N, O and F, is left out, so its count can be short.", "In our tests against measurement (in arXiv:1505.05245 and arXiv:2007.11150), r²SCAN put the d states of Zn and Cd 1.6 to 3.2 eV too high.", "The shares of the highest filled and the lowest empty state are means over any states that are degenerate with them. Those within 0.3 eV can differ, since a flatter band nearby can outweigh that state.", "These states are calculated without spin–orbit coupling, which would split Hg 5d.", "The remaining notes are on the crystal's structure and ground state.", "The gap of a halide in r²SCAN+rVV10 is typically 25 to 35% too narrow, by our tests."], "caution": "Some of these results are doubtful; see the notes after them.", "values": {"filled_shells": {"Hg 5d": {"electrons_per_atom": 10.0, "centre_eV": -4.53, "lower_mark_eV": -5.1, "upper_mark_eV": -3.9}, "Cd 4d": {"electrons_per_atom": 10.0, "centre_eV": -7.34, "lower_mark_eV": -7.9, "upper_mark_eV": -5.6}, "Ge 4s": {"electrons_per_atom": 0.5, "centre_eV": -9.28, "lower_mark_eV": -9.4, "upper_mark_eV": -7.7}, "Ge 4p": {"electrons_per_atom": 0.7, "centre_eV": -6.21, "lower_mark_eV": -7.4, "upper_mark_eV": -4.2}, "F 2p": {"electrons_per_atom": 5.6, "centre_eV": -4.38, "lower_mark_eV": -7.0, "upper_mark_eV": -3.0}}, "shares_within_0.3_eV_of_the_valence_band_top_percent": {"F 2p": 11, "Cd 4d": 2, "Hg 5d": 1, "the rest": 85}, "shares_within_0.3_eV_of_the_conduction_band_bottom_percent": {"F 2p": 7, "Ge 4s": 6, "Ge 4p": 3, "Hg 5d": 1, "the rest": 83}, "shares_of_the_highest_filled_state_percent": {"F 2p": 14, "Cd 4d": 3, "Hg 5d": 1, "the rest": 82}, "shares_of_the_lowest_empty_state_percent": {"Ge 4s": 11, "F 2p": 6, "Hg 5d": 1, "the rest": 83}}, "structure": {"cell": {"a": 11.544, "b": 5.817, "c": 4.929, "beta": 91.11}, "sites": [["Hg", "4i", 0.2185, 0, 0.8041], ["Cd", "2a", 0, 0, 0], ["Ge", "2d", 0, 0.5, 0.5], ["F", "4i", 0.3769, 0, 0.2806], ["F", "8j", 0.0687, 0.2789, 0.2962]], "relaxed_in": "r²SCAN+rVV10", "starting_structure": "a calculated one from the Alexandria database"}, "ground_state": {"method": "r²SCAN+rVV10", "program": "our DFT code", "energy_above_hull_meV_per_atom": 81, "magnetic_order": "none"}, "notes_on_the_results": {"notes": ["Energies are from the valence-band top, and states are counted down to −12 eV, or −17 for Hg 5d, Cd 4d and Ge 4s. A shell may have gaps between its marks, so its centre is a mean and needn't be a level. Weight in a distant band can pull a mark far out, and the centre too.", "The rest of the states lies in shells that aren't named, such as most elements' outer s, or in no orbital, as between the atoms. At the valence-band top and conduction-band bottom it is so large that the named shells are a poor description. Most metals' empty p shells aren't projected on, so their neighbours' counts and shares take in part of that weight."]}, "run_times": {"this_property": ["Our DFT code, r²SCAN+rVV10 single point with density of states (10 atoms, 5×5×5 k-mesh, 11×11×11 k-mesh for the density of states): 31 s on 16 vCPUs (Intel Xeon)."]}}